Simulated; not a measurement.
{"formula": "Cu3GaAl2Se6", "space_group": "C2", "property": "point defect", "of": {"defect": "Ga on Cu's site", "site": ["Cu", "2a", 0, 0, 0]}, "method": {"name": "HSE06 supercell at one k-point, with the atoms held where r²SCAN left them after a search in PBEsol, and corrected for its size", "program": "VASP 6.6.1, with our DFT code for the band gap and the permittivities, and pydefect 0.10.1 for the correction", "known_error": "This sort of defect wasn't checked systematically, but donors' levels deeper than 0.1 eV were 0.3 eV from measured ones on average, and anion vacancies' 0.5 eV."}, "notes": ["Only the nearest neighbours are listed, so longer bonds may be left out.", "The remaining notes are on the crystal's structure and ground state.", "r²SCAN puts Cu's and Ag's filled d levels too high, so such a compound's gap is typically 0.6 to 1.1 eV too narrow, and can close."], "caution": "Some of these results are doubtful; see the notes after them.", "structure": {"cell": {"a": 7.919, "b": 11.061, "c": 12.521, "beta": 108.43}, "sites": [["Cu", "2a", 0, 0, 0], ["Cu", "2b", 0, 0.2517, 0.5], ["Cu", "4c", 0.1665, 0.5008, 0.3336], ["Cu", "4c", 0.1666, 0.75, 0.8328], ["Ga", "4c", 0.1668, 0.2505, 0.8337], ["Al", "2a", 0, 0.5005, 0], ["Al", "2b", 0, 0.7507, 0.5], ["Al", "4c", 0.1669, 1.0006, 0.3334], ["Se", "4c", 0.0822, 0.6245, 0.1665], ["Se", "4c", 0.0814, 0.8758, 0.6656], ["Se", "4c", 0.0834, 0.3765, 0.6662], ["Se", "4c", 0.0845, 0.1244, 0.1669], ["Se", "4c", 0.25, 0.3762, 0.0013], ["Se", "4c", 0.2495, 0.626, 0.5011]], "relaxed_in": "r²SCAN", "starting_structure": "a guess, made by putting other elements into another crystal's structure, and relaxing or resizing it with learned potentials"}, "values": {"host_band_gap_eV": 1.91, "stable_charges": [2, 0], "further_charges_may_be_stable": true, "transition_levels": [{"charges": "+2/0", "above_valence_band_eV": 1.14, "below_conduction_band_eV": 0.77}]}, "ground_state": {"method": "r²SCAN", "program": "our DFT code", "energy_above_hull_meV_per_atom": 1, "magnetic_order": "none"}, "notes_on_the_results": {"notes": ["Charges from +2 to 0 were calculated, in a supercell of 72 atoms whose images lie 11.1 Å apart. There, at one mean-value k-point, away from Γ, VASP relaxed ten defect structures with PBEsol, and then, with r²SCAN, the best at each charge that the defect held. A relaxation stops, often at its first step in the second functional, once it is predicted to gain under 4 meV more in the first or 8 meV in the second, and that gain is counted. One that runs out of steps may have up to 50 meV left. The size correction (after Kumagai and Oba) uses a static permittivity of 9.6 to 10.1 by axis. Of three sites it is on the one that is lowest at a charge of +2, by 0.02 and 0.05 eV in PBEsol. Its other charges were started only there, and on another site its levels may differ. Of the four sites that Cu has, only three were calculated.", "VASP then ran HSE06 on four of the defect's structures and on the perfect cell, with the atoms held. Those are the states that were stable in r²SCAN or might become so, and the hybrid hasn't tested any other charge. The valence-band top is the perfect cell's highest level, moved by r²SCAN's step from its k-point to the true top, and the gap of 1.9 eV is HSE06's by our DFT code.", "As the Fermi level rises through the gap, the defect's charge goes from +2 to 0. (+2/0) lies 1.14 eV above the valence-band top and 0.77 eV below the conduction-band bottom. It takes more than one electron at once, but there the charge +1 lies 0.09 eV higher, so near that a negative U isn't shown. No negative state was found to be stable in the gap.", "Counting from the valence-band top, the study from r²SCAN's energies, in the same gap, has (+2/+1) at 1.09 eV; (+1/0) unsettled at 1.23 eV. That study's energy at a charge of +1 isn't plain r²SCAN's, whose self-interaction tends to spread a carrier. The trapped electron's energy is taken from its orbital, as calculated in the same structure without that carrier. Not all of that study's levels are settled.", "At a charge of +2, it has 4 Se at 2.43 Å, where Cu had 4 Se at 2.41 Å. At a charge of 0, it has 3 Se at 2.57 to 2.68 Å, 1 Cu at 2.67 Å, 1 Al at 2.82 Å and 1 Ga at 2.89 Å, where Cu had 4 Se at 2.41 Å (of which 1 Se is now 3.90 Å away), and lies 1.6 Å off the site.", "With self-interaction taken out, the study in r²SCAN traps an electron 0.82 eV from the conduction-band bottom, at a charge of +1. Methods can differ by half an eV or more on such a carrier, even on one structure.", "No run was made at a negative charge, since the search stops where PBEsol shows no level of the defect's own for more electrons, so such a state isn't ruled out."]}, "run_times": {"this_property": ["Our DFT code, r²SCAN single point (24 atoms, 24 k-points): 23 s on 4 vCPUs (AMD EPYC).", "Our DFT code, HSE06 single point with band energies (24 atoms, 45 k-points, bands at 1 k-point): 8.0 min on 32 vCPUs (AMD EPYC).", "Our DFT code, r²SCAN single point with band energies (24 atoms, 45 k-points, bands at 4 k-points): 18 s on 16 vCPUs (AMD EPYC).", "Our DFT code, r²SCAN DFPT Γ-point phonons, permittivity and Born charges with their ground state (24 atoms, 45 k-points, 192-point k-mesh for the density and further k-points of its own for the field's response): 12 min on 16 vCPUs (AMD EPYC).", "pydefect, finite-size charge corrections, 17 runs: 2 to 6 s each on 4 vCPUs, summing to 56 s.", "Its runs, timed or not, include those on the perfect crystal, and the semilocal search for the defect's structures."]}}